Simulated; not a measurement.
{"formula": "CsTiI2Cl", "space_group": "Cmcm", "property": "magnetic ground state among collinear orders", "method": {"name": "r²SCAN+U+rVV10 (U = 1.4 eV on Ti)", "program": "dft", "known_error": "On oxides and halides with a U in our tests, it told rightly whether a magnet has a net moment or is an antiferromagnet in 158 of 184, missed measured ordered moments by 0.3 μB on average, and gave an order to 10 of 11 that really have none. Its competing phases and elements may have used any of our builds. Put on one zero, their energies agreed within 0.13 meV per atom in nine of ten, but about one magnetic run in fifty ended in another state."}, "notes": ["The moments are spins alone, and a site's is that within a sphere whose radius is about 0.4 of its atom's shortest bond.", "The values with spin–orbit coupling rest on a further run, with no atom moved and the spins started along c. All the others leave it out.", "In our tests on five chlorides and bromides, the gap in r²SCAN with a U was up to 1.5 eV too narrow."], "caution": "Some of these results are doubtful; see the notes after them.", "values": {"magnetic_order": "antiferromagnetic", "kind_of_order_is_decided_in_this_method": true, "net_moment_μB_per_formula_unit": 0.0, "site_moments_μB": {"Ti": [1.5, -1.5]}, "with_spin_orbit": {"sizes_of_spin_moments_μB": {"Ti": 1.5}}, "without_it_on_the_same_k_points": {"sizes_of_spin_moments_μB": {"Ti": 1.5}}, "list_of_orders": [{"order": "the ground state's order (spins opposed in all of the Ti–Ti pairs at 3.36 Å and half at 7.83 Å)", "energy_meV_per_magnetic_atom": -89}, {"order": "spins opposed in all of the Ti–Ti pairs at 3.36 Å and all at 7.83 Å", "energy_meV_per_magnetic_atom": -89}, {"order": "spins opposed in all of the Ti–Ti pairs at 3.36 Å and none at 7.83 Å", "energy_meV_per_magnetic_atom": -88}, {"order": "spins opposed in half of the Ti–Ti pairs at 3.36 Å and half at 7.83 Å", "energy_meV_per_magnetic_atom": -45}, {"order": "parallel spins", "energy_meV_per_magnetic_atom": 0}]}, "structure": {"cell": {"a": 8.216, "b": 13.357, "c": 6.596}, "sites": [["Cs", "4c", 0, 0.3442, 0.25], ["Ti", "4a", 0, 0, 0], ["I", "8g", 0.2485, 0.1, 0.25], ["Cl", "4c", 0, 0.8576, 0.25]], "relaxed_in": "r²SCAN+U+rVV10 (U = 1.4 eV on Ti)", "starting_structure": "a calculated one from the Open Quantum Materials Database"}, "ground_state": {"method": "r²SCAN+U+rVV10", "program": "dft", "energy_above_hull_meV_per_atom": 0}, "notes_on_the_results": {"notes": ["By their coarse meshes of k-points, the list's energies can be several meV off.", "Spins are opposed in all of the Ti–Ti pairs at 3.30 Å. The spins form alternating (112) layers, 3.0 Å apart.", "This is the lowest state found from ten collinear starts. The list's distances and energies, per Ti, are from rougher runs with fewer k-points, on the structure relaxed from parallel spins. With the two compared states relaxed and with the full k-points, this state lies 96 meV per Ti below parallel spins. The list leaves out further states, from −45 up.", "The electrons with a U may settle in several states, and this is the lowest that a search found in this cell."]}}